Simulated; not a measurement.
{"formula": "V2RuIr5", "space_group": "Amm2", "property": "electric field gradients and quadrupole couplings", "method": {"name": "r²SCAN", "program": "dft", "known_error": "These runs use's own PAW data, which differ from the ground state's."}, "notes": ["The gradients are for atoms at rest. Vzz is the tensor's principal value of largest size. A coupling is the size of eQVzz/h, for the isotope's tabulated quadrupole moment Q (Stone, IAEA, INDC(NDS)-0833, 2021). A site's number counts its element's sites in the structure's order.", "Spin–orbit coupling is left out, which can move the gradients at and beside Ir. In our tests it moved some heavy elements' by next to nothing, and Bi's in Bi₂Se₃ by over half."], "caution": "Some of these results are doubtful; see the notes after them.", "structure": {"cell": {"a": 4.318, "b": 5.407, "c": 9.397}, "sites": [["V", "2a", 0, 0, 0], ["V", "2b", 0.5, 0, 0.3351], ["Ru", "2a", 0, 0, 0.4989], ["Ir", "2b", 0.5, 0, 0.8346], ["Ir", "4d", 0, 0.2491, 0.2512], ["Ir", "4e", 0.5, 0.2491, 0.0826]], "relaxed_in": "r²SCAN", "starting_structure": "a calculated one from the Open Quantum Materials Database"}, "values": {"sites": {"V1": {"Vzz_1e21_V_per_m2": -1.54, "asymmetry": 0.34, "isotope": "51V", "quadrupole_coupling_size_MHz": 1.93, "highest_NQR_line_MHz": 0.409}, "V2": {"Vzz_1e21_V_per_m2": -1.99, "asymmetry": 0.22, "isotope": "51V", "quadrupole_coupling_size_MHz": 2.5, "highest_NQR_line_MHz": 0.533}, "Ru": {"Vzz_1e21_V_per_m2": -3.98, "asymmetry": 0.47, "isotope": "101Ru", "quadrupole_coupling_size_MHz": 44.2, "highest_NQR_line_MHz": 12.8}, "Ir1": {"Vzz_1e21_V_per_m2": -8.33, "asymmetry": 0.56, "Vzz_axis": "along a", "isotope": "191Ir", "quadrupole_coupling_size_MHz": 164, "highest_NQR_line_MHz": 86.3}, "Ir2": {"Vzz_1e21_V_per_m2": -7.78, "asymmetry": 0.77, "Vzz_axis": "along a", "isotope": "191Ir", "quadrupole_coupling_size_MHz": 154, "highest_NQR_line_MHz": 84.0}, "Ir3": {"Vzz_1e21_V_per_m2": -8.17, "asymmetry": 0.44, "Vzz_axis": "along a", "isotope": "191Ir", "quadrupole_coupling_size_MHz": 161, "highest_NQR_line_MHz": 83.2}}}, "ground_state": {"method": "r²SCAN", "program": "dft", "energy_above_hull_meV_per_atom": 0, "magnetic_order": "none"}, "notes_on_the_results": {"notes": ["By Löwdin's projections in the DFT code, Ir1's d orbitals hold 7.87 electrons, and dxy + dx²−y² − (dxz + dyz)/2 − dz² is 0.00, with z along the axis of Vzz; Ir2's d orbitals hold 7.87 electrons, and dxy + dx²−y² − (dxz + dyz)/2 − dz² is +0.01, with z along the axis of Vzz; Ir3's d orbitals hold 7.87 electrons, and dxy + dx²−y² − (dxz + dyz)/2 − dz² is −0.02, with z along the axis of Vzz. These counts move charge from anions to cations, so they compare only between sites with like neighbours, and to about 0.03 electron. A positive imbalance makes Vzz more positive, but uneven p orbitals, which aren't counted, often outweigh it.", "The gradient at Ir1, Ir2 and Ir3 is less sure than the known error says.", "At V1, V2 and Ru, a coarser mesh of k-points may change the gradient by up to a quarter, or by 0.04 × 10²¹ V/m² where it is small."]}, "run_times": {"this_property": ["r²SCAN single point with electric field gradients (8 atoms, 3,510 k-points): 5.1 min on 4 vCPUs (Intel Xeon).", "r²SCAN single point with electric field gradients on a coarser k-mesh as a check (8 atoms, 1,728 k-points): 2.6 min on 4 vCPUs (Intel Xeon).", "r²SCAN single point (8 atoms, 864 k-points): 59 s on 4 vCPUs (AMD EPYC).", "Together these used 35 vCPU-minutes."]}}